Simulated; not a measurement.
{"material": "amorphous SiO₂/largely crystalline HfO₂ with an oxide layer of 75% Sr and 25% La", "family": "dipole layers between amorphous silica and largely crystalline hafnia", "design": {"dopant": "La", "codopant": "Sr", "share": 75}, "added_cations_1e14_per_cm2": {"La": 1.81, "Sr": 5.44}, "method": "Learned potentials made this structure. NEP89 quenched the two films, and PET-MAD relaxed them, and then, with every mass set to 25 u, melted the middle of the stack at 5000 K, held it at 3200 K for 4.5 ps, cooled it to 1400 K in 9 ps and then to 100 K, and relaxed it. r²SCAN at 500 eV (PAW, Γ point, dipole correction) then relaxed it for up to 12 steps, towards 0.12 eV/Å. Atoms tagged 0 stayed where the potentials put them, and those tagged 2 moved as one body. The undoped stacks' and crystalline oxides' values were calculated beforehand in the DFT code, with the same PAW files. A threshold shift is the vacuum step of a blank, which is the same stack with a layer of HfO₂, less this stack's.", "check_against_measurements": "This method missed its check: for six elements, differences between mean shifts were 0.32 V off, where 0.25 was allowed and predicting no change gives 0.44. That supports a large change's direction, and not its size. The other quantities are unchecked. Measured with Sr alone, in other stacks: the most negative of five caps of unknown dose (Kirsch et al., Applied Physics Letters, 2008), whose shifts were 0.25 to 0.6 V in size (Sivasubramani et al., VLSI Symposium 2007).", "limits": "There is no silicon channel, gate metal or fixed charge, and the layer was put at the interface by hand. The potentials have no explicit long-range electrostatics. PET-MAD's energies favour large dipoles more than r²SCAN's do, so it probably exaggerates differences between layers. The slab's free faces can set its gap. The melt's height is fixed by an assumed volume for each oxide, which the added thickness mostly repeats.", "note": "This is one small glass. Its step scatters from glass to glass by 0.6 to 1.2 V, depending on the layer, so only the mean of many is a prediction. A state's shares are as the DFT code divides it among the atoms, and another division would give other shares.", "zero_of_the_shifts": "The blank only adds HfO₂ to HfO₂, which should shift nothing, yet its vacuum step lies 0.26 ± 0.05 V from that of the stack with no layer, for an unknown cause. So the zero of these shifts is unsure by about that much, and those from the blank were mostly more negative than the measured ones.", "threshold_shift_of_all_cells_V": {"mean": -1.017, "standard_error": 0.077, "cells": 128, "mean_from_the_stack_with_no_layer": -0.752}, "r2SCAN": {"vacuum_step_hafnia_less_silica_eV": -1.782, "slab_gap_eV": 3.477, "highest_filled_state_shares": {"O": 0.94, "Si": 0.04, "Hf": 0.0, "Sr": 0.02, "La": 0.0}, "lowest_empty_state_shares": {"O": 0.4, "Si": 0.0, "Hf": 0.6, "Sr": 0.0, "La": 0.0}, "threshold_shift_V": 0.487, "largest_force_left_eV_per_angstrom": 0.066, "dopants": {"La": {"effective_coordination_number": 4.79, "oxygen_bond_angstrom": 2.388, "share_of_its_oxygens_on_Si": 0.82, "share_of_its_oxygens_on_Hf": 0.36}, "Sr": {"effective_coordination_number": 5.93, "oxygen_bond_angstrom": 2.567, "share_of_its_oxygens_on_Si": 0.41, "share_of_its_oxygens_on_Hf": 0.66}}, "Si_O_Si_bridges": 41, "oxygens_on_one_Si": 14, "O_O_bonds": 0}, "structure_from_the_learned_potentials": {"cell_angstrom": [10.5, 10.5, 29.0], "elements": "O O Si O O O O Si O O O Si O O O Si O Si Si O O O O O O O Si O Si Si O O O Si O O Si O Si O Si O O O O Si O O Si O Si O O O O Si O O Si O O Si Si O O Si Si O Si Si O O O O Hf O O O O O O O O O Hf Hf O Hf Hf O O Hf O Hf O O O Hf O Hf Hf O O O O O O Hf Hf O O O Hf Hf O O Hf O Hf O O Hf O O O Hf O O O O Hf Hf O Hf O O O Hf O O O O Hf Hf O O Sr O La Sr O O Sr O Sr La O Sr Sr O O", "tags": "10001001100001100100101100100110101011111001100111110011100001001111001122121112221222121112211211212121222122111212121122221221111222112111212111111111111111111", "positions_angstrom": [[6.502, 9.242, 9.735], [10.329, 9.98, 5.338], [3.38, 1.358, 6.042], [6.757, 5.049, 8.235], [0.805, 9.466, 9.873], [6.169, 8.656, 5.538], [4.841, 9.188, 7.721], [4.006, 8.887, 11.875], [7.931, 6.011, 12.393], [3.032, 5.545, 5.113], [8.821, 7.913, 5.414], [7.364, 7.682, 6.082], [7.902, 3.769, 6.266], [0.207, 8.559, 12.419], [2.952, 2.249, 10.23], [0.332, 0.782, 6.157], [10.494, 8.426, 7.447], [4.037, 2.149, 9.058], [10.331, 9.633, 8.536], [9.469, 2.91, 8.262], [9.301, 4.96, 10.225], [4.723, 3.605, 8.863], [4.757, 5.998, 10.049], [5.005, 0.852, 9.533], [10.488, 4.592, 6.558], [1.016, 7.548, 5.148], [10.052, 3.714, 9.554], [3.54, 8.05, 5.776], [9.413, 3.357, 6.702], [8.002, 5.658, 10.833], [2.796, 4.268, 14.293], [0.295, 0.471, 7.76], [0.865, 3.168, 12.749], [10.304, 8.426, 5.816], [3.925, 7.612, 12.791], [1.853, 0.997, 5.721], [0.944, 9.616, 11.486], [7.974, 7.129, 10.116], [5.847, 10.0, 14.045], [9.189, 1.693, 13.224], [10.356, 2.029, 12.145], [9.912, 2.078, 5.834], [6.963, 6.157, 5.778], [6.76, 4.582, 10.632], [0.911, 4.45, 9.022], [3.625, 4.202, 5.879], [1.872, 6.428, 7.279], [2.537, 9.664, 12.083], [7.714, 8.38, 9.159], [4.066, 8.97, 10.265], [5.626, 4.863, 9.414], [0.683, 0.675, 11.904], [3.558, 1.579, 7.648], [3.666, 2.724, 5.19], [6.534, 8.58, 14.306], [5.067, 9.731, 9.235], [5.14, 10.004, 12.474], [4.324, 0.111, 5.574], [2.386, 6.914, 5.795], [5.187, 4.408, 6.247], [7.48, 7.823, 7.681], [4.384, 3.716, 14.591], [4.714, 9.126, 6.119], [2.556, 3.998, 7.103], [4.434, 2.587, 15.757], [1.562, 3.184, 14.211], [8.659, 0.86, 14.538], [7.024, 0.676, 14.276], [6.7, 4.818, 6.624], [1.29, 4.928, 7.515], [4.827, 3.23, 13.12], [8.859, 9.531, 9.142], [6.335, 5.798, 23.822], [1.085, 8.552, 22.062], [3.073, 3.22, 18.668], [1.076, 5.825, 21.87], [2.455, 6.835, 19.181], [1.426, 10.273, 15.914], [0.295, 6.708, 15.483], [4.589, 8.554, 22.05], [4.587, 0.579, 21.865], [6.335, 0.548, 23.818], [9.106, 4.267, 17.443], [2.832, 5.8, 23.816], [9.838, 9.672, 22.359], [8.083, 1.835, 23.455], [0.558, 3.637, 15.358], [8.084, 7.084, 23.452], [1.101, 0.262, 19.736], [10.348, 1.353, 18.496], [1.236, 4.355, 18.164], [4.585, 1.837, 23.449], [4.584, 3.303, 22.06], [4.49, 0.578, 19.682], [2.314, 1.75, 14.281], [9.835, 8.237, 23.887], [4.876, 2.271, 18.763], [8.205, 0.92, 19.649], [6.333, 8.24, 23.874], [4.536, 5.913, 19.658], [4.584, 7.089, 23.444], [2.102, 2.236, 17.164], [6.332, 2.989, 23.883], [3.258, 7.768, 16.427], [1.081, 3.3, 22.059], [9.832, 5.795, 23.822], [8.091, 8.549, 22.062], [3.036, 8.516, 18.212], [9.83, 4.419, 22.352], [9.831, 2.987, 23.88], [7.352, 6.06, 18.058], [9.936, 4.287, 20.316], [8.179, 4.766, 19.401], [2.831, 4.42, 22.352], [2.913, 9.687, 20.194], [2.838, 8.239, 23.873], [9.976, 10.046, 16.89], [9.838, 0.547, 23.831], [10.494, 2.889, 17.122], [6.403, 10.326, 20.091], [2.832, 2.988, 23.879], [2.838, 9.672, 22.348], [8.09, 0.573, 21.874], [4.586, 5.824, 21.866], [9.787, 6.467, 18.978], [1.083, 1.836, 23.451], [2.839, 0.548, 23.816], [2.608, 1.687, 19.876], [8.201, 10.429, 17.995], [6.252, 4.866, 20.2], [9.289, 6.305, 16.763], [6.335, 4.42, 22.354], [8.081, 3.296, 22.059], [1.082, 7.086, 23.451], [9.738, 10.037, 20.291], [4.499, 10.351, 14.889], [8.082, 5.823, 21.87], [0.916, 5.63, 19.729], [1.069, 9.373, 18.285], [7.768, 2.776, 19.142], [1.08, 0.577, 21.87], [9.147, 8.286, 17.06], [6.341, 9.672, 22.348], [3.117, 0.836, 16.048], [4.255, 4.83, 17.993], [3.895, 10.392, 17.809], [6.286, 3.496, 17.116], [9.314, 9.9, 14.826], [3.56, 1.53, 12.185], [5.801, 7.109, 16.229], [7.962, 6.3, 15.362], [9.2, 1.589, 15.94], [5.326, 5.69, 12.417], [9.979, 2.563, 10.692], [1.921, 8.386, 14.381], [8.78, 7.665, 13.762], [5.121, 5.045, 15.108], [7.877, 8.225, 19.194], [2.342, 5.58, 16.31], [4.928, 7.69, 18.844], [2.886, 4.552, 20.254]]}, "structure_after_r2SCAN": {"cell_angstrom": [10.5, 10.5, 29.0], "elements": "O O Si O O O O Si O O O Si O O O Si O Si Si O O O O O O O Si O Si Si O O O Si O O Si O Si O Si O O O O Si O O Si O Si O O O O Si O O Si O O Si Si O O Si Si O Si Si O O O O Hf O O O O O O O O O Hf Hf O Hf Hf O O Hf O Hf O O O Hf O Hf Hf O O O O O O Hf Hf O O O Hf Hf O O Hf O Hf O O Hf O O O Hf O O O O Hf Hf O Hf O O O Hf O O O O Hf Hf O O Sr O La Sr O O Sr O Sr La O Sr Sr O O", "tags": "10001001100001100100101100100110101011111001100111110011100001001111001122121112221222121112211211212121222122111212121122221221111222112111212111111111111111111", "positions_angstrom": [[6.476, 9.261, 9.74], [10.329, 9.98, 5.338], [3.38, 1.358, 6.042], [6.757, 5.049, 8.235], [0.784, 9.482, 9.873], [6.169, 8.656, 5.538], [4.841, 9.188, 7.721], [3.889, 8.924, 11.859], [7.889, 5.997, 12.397], [3.032, 5.545, 5.113], [8.821, 7.913, 5.414], [7.364, 7.682, 6.082], [7.902, 3.769, 6.266], [0.046, 8.64, 12.408], [2.893, 2.275, 10.18], [0.332, 0.782, 6.157], [10.494, 8.426, 7.447], [4.024, 2.157, 9.054], [10.331, 9.633, 8.536], [9.469, 2.91, 8.262], [9.27, 5.007, 10.183], [4.723, 3.605, 8.863], [4.746, 6.024, 10.002], [4.965, 0.857, 9.546], [10.488, 4.592, 6.558], [1.016, 7.548, 5.148], [10.019, 3.742, 9.542], [3.54, 8.05, 5.776], [9.413, 3.357, 6.702], [7.967, 5.67, 10.832], [2.56, 4.362, 14.272], [0.295, 0.471, 7.76], [0.661, 3.248, 12.706], [10.304, 8.426, 5.816], [3.827, 7.649, 12.776], [1.853, 0.997, 5.721], [0.833, 9.664, 11.481], [7.919, 7.159, 10.148], [5.637, 10.097, 14.036], [9.008, 1.712, 13.154], [10.203, 2.061, 12.114], [9.912, 2.078, 5.834], [6.963, 6.157, 5.778], [6.728, 4.592, 10.631], [0.898, 4.46, 9.025], [3.625, 4.202, 5.879], [1.872, 6.428, 7.279], [2.413, 9.678, 12.064], [7.688, 8.394, 9.158], [4.008, 8.99, 10.254], [5.616, 4.87, 9.401], [0.587, 0.732, 11.89], [3.558, 1.579, 7.648], [3.666, 2.724, 5.19], [6.334, 8.685, 14.297], [5.035, 9.738, 9.24], [4.972, 10.083, 12.464], [4.324, 0.111, 5.574], [2.386, 6.914, 5.795], [5.187, 4.408, 6.247], [7.48, 7.823, 7.681], [4.146, 3.817, 14.539], [4.714, 9.126, 6.119], [2.556, 3.998, 7.103], [4.195, 2.677, 15.693], [1.334, 3.274, 14.174], [8.435, 0.946, 14.487], [6.805, 0.78, 14.232], [6.7, 4.818, 6.624], [1.29, 4.928, 7.515], [4.595, 3.334, 13.07], [8.85, 9.529, 9.136], [5.975, 5.994, 23.796], [0.725, 8.748, 22.036], [2.746, 3.355, 18.644], [0.717, 6.02, 21.844], [2.113, 6.976, 19.148], [1.2, 10.365, 15.91], [0.02, 6.851, 15.477], [4.229, 8.75, 22.024], [4.228, 0.775, 21.839], [5.975, 0.744, 23.792], [8.811, 4.384, 17.405], [2.473, 5.996, 23.79], [9.478, 9.868, 22.333], [7.723, 2.031, 23.429], [0.305, 3.747, 15.299], [7.724, 7.28, 23.426], [0.76, 0.396, 19.705], [10.078, 1.476, 18.412], [0.91, 4.489, 18.131], [4.225, 2.033, 23.423], [4.224, 3.499, 22.034], [4.142, 0.72, 19.651], [2.069, 1.835, 14.255], [9.475, 8.433, 23.861], [4.543, 2.398, 18.724], [7.842, 1.047, 19.606], [5.973, 8.435, 23.848], [4.19, 6.053, 19.627], [4.225, 7.285, 23.418], [1.847, 2.394, 17.096], [5.973, 3.185, 23.857], [2.978, 7.86, 16.406], [0.721, 3.496, 22.033], [9.472, 5.991, 23.796], [7.731, 8.745, 22.036], [2.717, 8.64, 18.17], [9.47, 4.615, 22.326], [9.472, 3.183, 23.854], [7.029, 6.178, 18.011], [9.594, 4.437, 20.295], [7.847, 4.89, 19.355], [2.471, 4.616, 22.326], [2.568, 9.834, 20.169], [2.478, 8.434, 23.847], [9.696, 10.155, 16.86], [9.478, 0.742, 23.805], [10.203, 3.018, 17.058], [6.057, 10.479, 20.062], [2.472, 3.184, 23.853], [2.478, 9.867, 22.322], [7.73, 0.769, 21.848], [4.226, 6.02, 21.841], [9.448, 6.597, 18.961], [0.723, 2.031, 23.425], [2.479, 0.743, 23.79], [2.263, 1.824, 19.834], [7.891, 10.574, 17.954], [5.915, 5.027, 20.176], [9.009, 6.435, 16.74], [5.975, 4.616, 22.328], [7.721, 3.492, 22.033], [0.722, 7.282, 23.425], [9.386, 10.206, 20.261], [4.278, 10.439, 14.875], [7.722, 6.019, 21.844], [0.58, 5.766, 19.696], [0.745, 9.494, 18.27], [7.434, 2.904, 19.101], [0.72, 0.773, 21.844], [8.844, 8.414, 17.061], [5.981, 9.868, 22.322], [2.87, 0.95, 16.023], [3.927, 4.965, 17.967], [3.599, 10.502, 17.789], [5.978, 3.625, 17.07], [9.09, 9.99, 14.796], [3.379, 1.575, 12.16], [5.523, 7.225, 16.162], [7.707, 6.421, 15.333], [8.941, 1.698, 15.878], [5.249, 5.732, 12.381], [9.85, 2.582, 10.658], [1.732, 8.501, 14.359], [8.597, 7.743, 13.72], [4.902, 5.13, 15.066], [7.517, 8.352, 19.155], [2.06, 5.673, 16.278], [4.596, 7.83, 18.838], [2.535, 4.701, 20.231]]}, "run_times": ["melt and quench of 2 cells with the learned potential PET-MAD, 64 runs (161 atoms): 2,054 to 5,359 s each on 4 vCPUs (AMD EPYC, Intel Xeon).", "r²SCAN relaxation, 128 runs (161 atoms): 134 to 1,491 s each on 16 vCPUs (AMD EPYC, Intel Xeon).", "HSE06 single point, 4 runs (161 atoms): 350 to 534 s each on 16 vCPUs (AMD EPYC)."]}